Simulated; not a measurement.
{"formula": "NdCuGa3", "space_group": "I4mm", "property": "electric field gradients and quadrupole couplings", "method": {"name": "r²SCAN", "program": "our DFT code", "known_error": "In our tests on 74 crystals, 83 quadrupole couplings of various elements lay typically 10% from the measured ones, and within 25% four times in five, though small ones can be far off."}, "notes": ["The gradients are for atoms at rest. Vzz is the tensor's principal value of largest size. A coupling is the size of eQVzz/h, for the isotope's tabulated quadrupole moment Q (Stone, IAEA, INDC(NDS)-0833, 2021). A site's number counts its element's sites in the structure's order.", "In our tests on five metals of lanthanides with 4f in the core, each relaxed in both codes, our DFT code's and VASP's gradients at atoms other than the lanthanide and Pt differed by up to a quarter, and small ones and their asymmetries by more.", "Any hyperfine field from the 4f moments of Nd is left out.", "The remaining notes are on the crystal's structure and ground state.", "Nd is calculated as trivalent, with its 4f electrons held in the core, so their moment and levels are left out. Its PAW file is pslibrary's, regenerated with an added f projector that was set by agreement with VASP."], "caution": "Some of these results are doubtful; see the notes after them.", "values": {"sites": {"Nd": {"Vzz_1e21_V_per_m2": null}, "Cu": {"Vzz_1e21_V_per_m2": -0.48, "asymmetry": 0.0, "Vzz_axis": "along c (towards a neighbouring Ga)", "isotope": "63Cu", "quadrupole_coupling_size_MHz": 2.56, "highest_NQR_line_MHz": 1.28}, "Ga1": {"Vzz_1e21_V_per_m2": -1.81, "asymmetry": 0.0, "isotope": "69Ga", "quadrupole_coupling_size_MHz": 7.48, "highest_NQR_line_MHz": 3.74}, "Ga2": {"Vzz_1e21_V_per_m2": 6.49, "asymmetry": 0.67, "isotope": "69Ga", "quadrupole_coupling_size_MHz": 26.8, "highest_NQR_line_MHz": 14.4}}}, "structure": {"cell": {"a": 4.204, "c": 10.386}, "sites": [["Nd", "2a", 0, 0, 0], ["Cu", "2a", 0, 0, 0.3644], ["Ga", "2a", 0, 0, 0.5927], ["Ga", "4b", 0, 0.5, 0.2482]], "relaxed_in": "r²SCAN", "starting_structure": "a measured one from the Crystallography Open Database"}, "ground_state": {"method": "r²SCAN", "program": "our DFT code", "energy_above_hull_meV_per_atom": 0, "magnetic_order_without_4f_moments": "none"}, "notes_on_the_results": {"notes": ["In 10²¹ V/m², Vzz comes out as +5.98 (asymmetry 0.00) at Nd. That isn't given as a value, since the 4f electrons are frozen as a round shell, which leaves out their own gradient.", "At Cu, a coarser mesh of k-points changes the gradient by 5%.", "By Löwdin's projections, Cu's d orbitals hold 9.68 electrons, and dxy + dx²−y² − (dxz + dyz)/2 − dz² is 0.00, with z along the axis of Vzz. These counts move charge from anions to cations, so they compare only between sites with like neighbours, and to about 0.03 electron. A positive imbalance makes Vzz more positive, but uneven p orbitals, which aren't counted, often outweigh it.", "At Ga1 and Ga2, a coarser mesh of k-points may change the gradient by up to a quarter, or by 0.04 × 10²¹ V/m² where it is small.", "The remaining notes are on the crystal's structure and ground state.", "Learned potentials relaxed some other structures of this formula and put them higher, and DFT didn't calculate them, so one may still be lower."]}, "run_times": {"this_property": ["Our DFT code, r²SCAN single point with electric field gradients, 2 runs (5 atoms): 30 s (2,025 k-points) and 58 s (4,608 k-points) on 4 vCPUs (AMD EPYC).", "Our DFT code, r²SCAN single point (5 atoms, 972 k-points): 19 s on 4 vCPUs (AMD EPYC).", "Together these used 7.1 vCPU-minutes."]}}